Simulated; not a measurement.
{"formula": "Zn2MoO4(SeO3)", "space_group": "P2_1", "property": "relaxed structure and ground state", "method": {"name": "PBE+U (U = 4.38 eV on Mo)", "program": "dft", "in_general": "The crystal is relaxed with density functional theory in a plane-wave PAW code, using PBE+U, with spin. That is PBE, a GGA functional, with Dudarev's U of 2.4 eV on V, 2.8 eV on Cr, 3.9 eV on Mn, 3.5 eV on Fe, 3.32 eV on Co, 6.2 eV on Ni, 4.38 eV on Mo and 6.2 eV on W. DFT starts from a learned potential's guess (PET-MAD or PET-OMat) where that lies near the starting structure, and from the starting structure too where the guess goes far. A few collinear magnetic orders are tried wherever a moment survives, and the relaxation keeps the starting symmetry unless such an order, or an order of the orbitals, lowers it. All this is at 0 K, for perfectly ordered crystals, without zero-point energy, spin–orbit coupling or long-range dispersion forces. Each U acts on the metal's d orbitals, made orthogonal to its neighbours' orbitals. The values are those that Wang et al. use (2021, Sci. Rep. 11, 15496), but we refitted V's, Cr's and Fe's to measured enthalpies, since theirs act on other orbitals and are too strong on these. With a U the d electrons can settle in several states. So where a magnetic ion's electrons have a choice of orbitals, or a magnet has little or no gap, the DFT code searches for the lowest state within the cell. Where its orbitals have less symmetry than the crystal, the atoms are free to follow.", "caveats": ["The reference energies of O₂, F₂, Cl₂ and each metal with a U, and most values of U, were fitted to measured formation enthalpies, which may have included this crystal's."]}, "structure": {"cell": {"a": 5.188, "b": 8.765, "c": 7.403, "beta": 98.4}, "sites": [["Zn", "2a", 0.0527, 0, 0.2803], ["Zn", "2a", 0.4262, 0.1797, 0.9692], ["Mo", "2a", 0.4209, 0.6683, 0.4839], ["Se", "2a", 0.0429, 0.878, 0.8956], ["O", "2a", 0.1563, 0.3418, 0.9379], ["O", "2a", 0.2259, 0.7148, 0.8903], ["O", "2a", 0.2075, 0.5297, 0.5557], ["O", "2a", 0.262, 0.8462, 0.4486], ["O", "2a", 0.2467, 0.9926, 0.0488], ["O", "2a", 0.2947, 0.1844, 0.348], ["O", "2a", 0.4902, 0.109, 0.7288]], "relaxed_in": "PBE+U (U = 4.38 eV on Mo)", "starting_structure": "a measured one from the Crystallography Open Database", "before_relaxation": {"space_group": "P2_1", "cell": {"a": 5.181, "b": 8.324, "c": 7.154, "beta": 98.41}, "sites": [["Zn", "2a", 0.0326, 0, 0.2727], ["Zn", "2a", 0.4387, 0.1808, 0.9939], ["Mo", "2a", 0.4259, 0.6681, 0.4849], ["Se", "2a", 0.0429, 0.8792, 0.8822], ["O", "2a", 0.1622, 0.3446, 0.9532], ["O", "2a", 0.2018, 0.6987, 0.8757], ["O", "2a", 0.2207, 0.5145, 0.5447], ["O", "2a", 0.2507, 0.8475, 0.4551], ["O", "2a", 0.2667, 0.9731, 0.0444], ["O", "2a", 0.304, 0.1872, 0.3297], ["O", "2a", 0.4735, 0.1173, 0.7305]]}}, "values": {"volume_Å3_per_atom": 15.14, "density_g_per_cm3": 4.17, "formation_energy_eV_per_atom": -1.672, "band_gap_eV": 3.81, "least_direct_gap_eV": 3.81, "magnetic_order": "none"}, "measured": ["Measured at 293 K: a = 5.181 Å, b = 8.324 Å, c = 7.154 Å and β = 98.41° (Nguyen et al., Inorganic Chemistry, 2011; COD 4325286). The relaxed volume is 9.1% larger. In the measured cell, the relaxed fractional coordinates put every atom within 0.19 Å of its measured place."], "notes_on_the_results": {"notes": ["Relaxed Zn₂MoO₄(SeO₃): space group P2_1, 22 atoms in the primitive cell, 15.14 Å³ per atom, 4.17 g/cm³", "Neighbours: Zn1 has 6 O (5 at 1.96 to 2.28 and 1 at 2.59 Å) [ZnO₆ octahedron, uneven bonds, angles 69 to 103°]. Zn2 has 4 O at 1.96 to 2.02 Å [ZnO₄ tetrahedron, angles 99 to 122°]. Mo has 4 O (1 at 1.76, 2 at 1.78 and 1 at 1.79 Å) [MoO₄ tetrahedron]. Se has 3 O (1 at 1.72 and 2 at 1.75 Å) [SeO₃ trigonal pyramid]. O1 has 1 Se at 1.75 Å and 2 Zn at 1.98 and 2.28 Å. O2 has 1 Se at 1.72 Å and 2 Zn at 1.97 and 2.59 Å. O3, O4, O6 and O7 have 1 Mo at 1.76 to 1.79 Å and 1 Zn at 1.96 to 2.06 Å (Mo–O–Zn 121 to 151°). O5 has 1 Se at 1.75 Å and 2 Zn at 2.02 and 2.11 Å. The shortest Zn–Mo distance is 3.36 Å and Zn–Zn 3.58 Å.", "Formation energy: −1.672 eV per atom, from hcp Zn (space group P6_3/mmc), Mo's fitted energy, trigonal Se (space group P3_121) and O₂'s fitted energy.", "Magnetism: no moments survive from a start with parallel spins.", "Occupations of the d shells' natural orbitals, out of 1 for each spin, with U = 4.38 eV on Mo: Mo, 0.42, 0.40 × 2, 0.39, 0.38 in both spins.", "Band gap (PBE+U): 3.81 eV, direct, at Γ. The valence bands are as high at a point near k = (0.33, 0.02, −0.45), to within 0.01 eV. Here k is in the reciprocal axes of the conventional cell."]}, "run_times": {"this_calculation": ["The learned potential PET-MAD, first guess at the structure, which DFT may not use (22 atoms): 18 s on 4 vCPUs (AMD EPYC).", "PBE+U single point, 2 runs (22 atoms): 23 s (36 k-points, spin-polarised) and 50 s (120 k-points) on 4 vCPUs (AMD EPYC).", "PBE+U relaxation (22 atoms, 36 k-points, 10 steps): 39 s on 16 vCPUs (AMD EPYC).", "PBE+U single point with band energies, 3 runs (22 atoms, 120 k-points): from 14 s (bands at 17 k-points) to 23 s (bands at 22 k-points) on 16 vCPUs (AMD EPYC), summing to 52 s.", "Together these used 30 vCPU-minutes."]}}